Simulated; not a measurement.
{"formula": "Tl2MnF6", "space_group": "Fm-3m", "property": "relaxed structure and formation energy", "method": {"name": "r²SCAN+U (U = 1.7 eV on Mn)", "program": "our DFT code", "known_error": "On oxides and halides with a U in our tests, it missed measured formation enthalpies by 0.03 eV per atom and volumes by 1% on average. Its competing phases and elements may have used any of our builds. Put on one zero, their energies agreed within 0.13 meV per atom in nine of ten, but about one magnetic run in fifty ended in another state."}, "notes": ["A learned potential took the relaxation's first steps, and DFT finished it. No distortion of lower symmetry was looked for, except any that an order of spins or orbitals brings, so the crystal may be unstable against one.", "The values with spin–orbit coupling rest on a further run, with no atom moved and the spins started along c. All the others leave it out. In our tests on six compounds, our DFT code and VASP differed by 0.01 eV per atom on average in the coupling's effect on the formation energy.", "The hull is built from a list of measured and predicted phases of these elements, in the same method. Most of those were relaxed by a learned potential and then loosely by DFT, which in a few left the potential's cell as it was.", "The energies of the metals with a U, and of O₂, F₂ and Cl₂, each have a shift that is fitted to measured formation enthalpies.", "In our tests on fluorides of Cr and Co, the method favoured the metal's higher valence by about 0.2 eV per metal atom, which bears on the energy above the hull.", "The formation energy is relative to hcp Tl, Mn's fitted energy and F₂'s fitted energy.", "Its gap is called direct or indirect in the zone of the magnetic cell, which is twice as large as the crystal's primitive cell and folds its bands.", "In our tests on five chlorides and bromides, the gap in r²SCAN with a U was up to 1.5 eV too narrow. We have tested no fluoride, whose gap may be several eV too narrow.", "r²SCAN+U can choose the wrong magnetic order, or give one to a crystal that really has none."], "values": {"formation_energy_eV_per_atom": -2.397, "energy_above_hull_meV_per_atom": 6, "band_gap_eV": 2.84, "gap_is_direct": false, "least_direct_gap_eV": 2.87, "density_g_per_cm3": 6.28, "volume_Å3_per_atom": 16.99, "magnetic_order": "antiferromagnetic", "kind_of_order_is_decided_in_this_method": true, "net_moment_μB_per_formula_unit": 0.0, "formation_energy_with_spin_orbit_eV_per_atom": -2.351, "band_gap_with_spin_orbit_eV": 2.83, "dimensions_of_bonding": 3, "is_polar": false, "nearest_neighbours_Å": {"Mn–F": 1.81, "Tl–F": 3.02}, "neighbours": {"Tl": "12 F at 3.02 Å [distorted TlF₁₂ cuboctahedron]", "Mn": "6 F at 1.81 Å [MnF₆ octahedron]", "F": "1 Mn at 1.81 Å and 4 Tl at 3.02 Å"}, "shortest_distances_of_other_pairs_Å": {"Tl–Mn": 3.68}, "lowest_mixture_of_other_formulas": [{"formula": "TlMnF4", "space_group": "C2/c", "share_of_atoms": 0.667, "formation_energy_eV_per_atom": -2.574, "structure_is_from": "the Materials Project"}, {"formula": "TlF2", "space_group": "C2/c", "share_of_atoms": 0.333, "formation_energy_eV_per_atom": -2.032, "structure_is_from": "OQMD"}], "energy_above_that_mixture_meV_per_atom": -4}, "structure": {"cell": {"a": 8.488}, "sites": [["Tl", "8c", 0.25, 0.25, 0.25], ["Mn", "4a", 0, 0, 0], ["F", "24e", 0.2137, 0, 0]], "relaxed_in": "r²SCAN+U (U = 1.7 eV on Mn)", "before_relaxation": {"source": "a calculated one, made by putting other elements into a structure from the Materials Project or the Crystallography Open Database and relaxing it with the learned potential PET-OMat", "space_group": "Fm-3m", "cell": {"a": 8.73}, "sites": [["Tl", "8c", 0.25, 0.25, 0.25], ["Mn", "4a", 0, 0, 0], ["F", "24e", 0.2115, 0, 0]]}}, "notes_on_the_results": {"notes": ["The lowest orders that were compared lie within 1 meV per magnetic atom of each other, so in this method the crystal would order only below about 10 K, if at all, unless other pairs of spins couple more strongly.", "Through its 12 F, Tl shares faces with 6 Tl and 4 Mn, and corners with 12 Tl. Through its 6 F, Mn shares faces with 8 Tl.", "The crystal lies 6 meV per atom above another structure of this formula, one from our own calculations in space group P-3m1. That structure has a formation energy of −2.403 eV per atom and 15.6 Å³ per atom, and is listed with 9 atoms in its primitive cell. On its own mesh of k-points, that structure's gap is 2.8 eV in r²SCAN+U (a full calculation may find another magnetic order, and a gap that differs by about 1 eV).", "The relaxed crystal is itself among the listed phases, one built by analogy with a form of Tl₂VF₆.", "Occupations of the d shells' natural orbitals, out of 1 for each spin, with U = 1.7 eV on Mn: Mn, majority 0.99 × 3, 0.40 × 2 and minority 0.30 × 2, 0.13 × 3."]}, "run_times": {"relaxation_and_ground_state": ["Our DFT code, r²SCAN+U single point, 4 runs (spin-polarised): from 4 s (9 atoms, 4×4×4 k-mesh, light settings) to 15 s (18 atoms, 32 k-points, light settings) on 4 vCPUs, summing to 30 s.", "Our DFT code, r²SCAN+U relaxation, 2 runs (9 atoms, spin-polarised): 10 s (4×4×4 k-mesh, 6 steps) and 15 s (6×6×6 k-mesh, 2 steps) on 4 vCPUs (Intel Xeon).", "Our DFT code, r²SCAN+U relaxation (18 atoms, 108 k-points, spin-polarised, 2 steps): 7 s on 16 vCPUs (AMD EPYC).", "Our DFT code, r²SCAN+U single point (9 atoms, 4×4×4 k-mesh, light settings): 4 s on 4 vCPUs (Intel Xeon 6975P-C).", "Our DFT code, r²SCAN+U single point with band energies (18 atoms, 108 k-points, bands at 65 k-points, spin-polarised): 22 s on 16 vCPUs (Intel Xeon).", "Our DFT code, r²SCAN+U single point with band energies, 3 runs (18 atoms, spin-polarised): from 20 s (36 k-points, bands at 11 k-points) to 28 s (108 k-points, bands at 12 k-points) on 4 vCPUs (Intel Xeon), summing to 72 s.", "Our DFT code, r²SCAN+U+SOC single point with band energies (18 atoms, 36 k-points, bands at 11 k-points): 3.9 min on 4 vCPUs (Intel Xeon Platinum 8124M).", "Together these used 32 vCPU-minutes."]}}